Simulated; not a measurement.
{"formula": "Ca3ZnON2", "space_group": "P4/mmm", "property": "band gap under pressure", "method": {"name": "r²SCAN, from cells of slightly less and more volume with the shape and atoms relaxed, at 0 K", "program": "dft", "known_error": "In our tests of r²SCAN on nine mostly stiff crystals without moments, the gap's dE/d ln V was on average 1.0 eV from the measured one and its dE/dP 7 meV per GPa, though a soft crystal's error per GPa can be many times that."}, "structure": {"cell": {"a": 3.526, "c": 8.598}, "sites": [["Ca", "1a", 0, 0, 0], ["Ca", "2h", 0.5, 0.5, 0.266], ["Zn", "1b", 0, 0, 0.5], ["O", "1c", 0.5, 0.5, 0], ["N", "2g", 0, 0, 0.2879]], "relaxed_in": "r²SCAN", "starting_structure": "a calculated one from the Alexandria database"}, "values": {"gap_slope_with_pressure_meV_per_GPa": -24.5, "gap_slope_with_log_volume_eV": 2.32, "least_direct_gap_slope_with_log_volume_eV": -1.68, "hydrostatic_bulk_modulus_GPa": 94.4}, "ground_state": {"method": "r²SCAN", "program": "dft", "energy_above_hull_meV_per_atom": 11, "band_gap_eV": 0.84, "magnetic_order": "none"}, "notes_on_the_results": {"notes": ["With 2% less and more volume (steps of 0.02 in ln V), and the shape and atoms relaxed, the pressure changes by +1.97 and −1.81 GPa, which is a bulk modulus of 94.4 GPa. Each 1% of volume changes a by 0.38% and c by 0.23%.", "The r²SCAN gap changes by −47 meV when squeezed and by +45 meV when stretched, so dE/d ln V is 2.32 eV and dE/dP is −24.5 meV per GPa.", "The least direct gap changes by +32 meV when squeezed and by −35 meV when stretched, so its dE/d ln V is −1.68 eV and its dE/dP is 17.8 meV per GPa.", "The remaining notes are on the crystal's structure and ground state.", "At its size, the gap in r²SCAN is typically 20 to 40% too narrow, by our tests, and can be under half the real one."]}, "run_times": {"this_property": ["r²SCAN relaxation in a fixed cell, 5 runs (7 atoms, 384 k-points): from 10 s (1 step) to 26 s (4 steps) on 4 vCPUs (AMD EPYC), summing to 91 s.", "r²SCAN single point with band energies, 3 runs (7 atoms): from 9 s (196 k-points, bands at 45 k-points) to 12 s (200 k-points, bands at 48 k-points) on 4 vCPUs (AMD EPYC), summing to 30 s.", "Together these used 8.1 vCPU-minutes."]}}